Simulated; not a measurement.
{"formula": "Ag8SeS2", "space_group": "C2/m", "property": "orbital make-up of the electronic states", "method": {"name": "r²SCAN, with Löwdin's projections of the states", "program": "our DFT code", "known_error": "In our tests on 61 crystals, our DFT code and VASP agreed within 0.05 eV on a centre and 1 point on a share nine times in ten, but another choice of orbitals often changes a share by 10 to 60% of itself, and typically moves a centre by 0.1 eV, or by 0.3 for an early metal's d and 0.7 for a metal's p."}, "notes": ["Our DFT code projects the states on free atoms' orbitals, made orthogonal by Löwdin's method, and our own script averages over energy, so counts and shares are approximate.", "A shell's centre is the mean energy of the middle 80% of its filled states, over all its element's atoms, and its marks are the means around their 10% and 90% points. Its count includes its share of the bonds, so a formally empty shell has one too.", "Energies are from the Fermi level, and states are counted down to −12 eV, or −17 for Se 4p and S 3p. A shell may have gaps between its marks, so its centre is a mean and needn't be a level. Weight in a distant band can pull a mark far out, and the centre too.", "Densities of states are of both spins, and are converged to about 5%, except beside narrow peaks and in dips. Those at the Fermi level are averaged over about 0.1 eV, so beside a steep edge they take in its tail.", "The rest of the states lies in shells that aren't named, such as most elements' outer s, or in no orbital, as between the atoms. Most metals' empty p shells aren't projected on, so their neighbours' counts and shares take in part of that weight.", "These states are calculated without spin–orbit coupling, which would split Se 4p."], "caution": "The crystal's structure or ground state is in some doubt; see the notes after the results.", "structure": {"cell": {"a": 13.573, "b": 4.64, "c": 7.808, "beta": 117.97}, "sites": [["Ag", "4i", 0.1253, 0, 0.5698], ["Ag", "4i", 0.1926, 0, 0.9932], ["Ag", "4i", 0.3599, 0, 0.8391], ["Ag", "4i", 0.4272, 0, 0.2368], ["Se", "2a", 0, 0, 0], ["S", "4i", 0.3648, 0, 0.5175]], "relaxed_in": "r²SCAN", "starting_structure": "a calculated one from the Alexandria database"}, "values": {"filled_shells": {"Ag 4d": {"electrons_per_atom": 9.8, "centre_eV": -4.22, "lower_mark_eV": -5.6, "upper_mark_eV": -2.8}, "Se 4p": {"electrons_per_atom": 4.8, "centre_eV": -2.79, "lower_mark_eV": -5.8, "upper_mark_eV": -0.7}, "S 3p": {"electrons_per_atom": 4.9, "centre_eV": -3.09, "lower_mark_eV": -5.9, "upper_mark_eV": -0.6}}, "states_at_the_fermi_level_per_eV_per_atom": 0.14, "mean_states_per_eV_per_atom_in_ranges_from_the_fermi_level": {"−1.5 to 0 eV": 0.5, "−0.3 to 0 eV": 0.2, "0 to 0.3 eV": 0.13, "0 to 1.5 eV": 0.16}, "shares_at_the_fermi_level_percent": {"Se 4p": 24, "S 3p": 23, "Ag 4d": 21, "the rest": 32}, "states_at_the_fermi_level_per_eV_per_atom_of_its_element": {"Ag 4d": 0.042, "Se 4p": 0.38, "S 3p": 0.18}}, "ground_state": {"method": "r²SCAN", "program": "our DFT code", "energy_above_hull_meV_per_atom": 85, "magnetic_order": "none"}, "notes_on_the_results": {"notes": ["Within 1.5 eV of the Fermi level the density of states, per eV and atom and averaged over about 0.1 eV, is highest (0.72) at −0.85 eV. Within 1.5 eV of the Fermi level it is lowest (0.092) at +0.55 eV.", "The remaining notes are on the crystal's structure and ground state.", "Started from a learned potential's guess instead, DFT relaxes the crystal into another form, with space group C2/m and 18.98 Å³ per atom, which is 16 meV per atom lower, and which the energy above the hull doesn't count."]}, "run_times": {"this_property": ["Our DFT code, r²SCAN single point with density of states (11 atoms, 320 k-points, 2,250-point k-mesh for the density of states): 1.9 min on 16 vCPUs (Intel Xeon)."]}}